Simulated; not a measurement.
{"formula": "La6SiBi2Te3", "space_group": "C2/m", "property": "relaxed structure and formation energy", "method": {"name": "r²SCAN+rVV10", "program": "dft"}, "notes": ["A learned potential took the relaxation's first steps, and DFT finished it. No distortion of lower symmetry was looked for, except any that an order of spins or orbitals brings, so the crystal may be unstable against one.", "The values with spin–orbit coupling rest on a further run, with no atom moved. All the others leave it out.", "The hull is built from a list of measured and predicted phases of these elements, in the same method. Most of those were relaxed by a learned potential and then loosely by DFT, which in a few left the potential's cell as it was.", "Without spin–orbit coupling, which lowers free atoms of Tl, Pb, Bi and Po, the cohesive energy is too high.", "The states at the Fermi level are averaged over about 0.1 eV.", "A label such as La1 counts that element's sites, in the structure's order.", "The formation energy is relative to double hcp La, diamond Si, rhombohedral Bi and trigonal Te.", "Our list of phases has no other structure of this formula, so none was compared."], "structure": {"cell": {"a": 19.999, "b": 4.576, "c": 9.213, "beta": 103.16}, "sites": [["La", "4i", 0.1565, 0, 0.0794], ["La", "4i", 0.1662, 0, 0.5823], ["La", "4i", 0.4993, 0, 0.2268], ["Si", "2a", 0, 0, 0], ["Bi", "4i", 0.3334, 0, 0.6657], ["Te", "2c", 0, 0, 0.5], ["Te", "4i", 0.3301, 0, 0.165]], "relaxed_in": "r²SCAN+rVV10", "before_relaxation": {"source": "a calculated one from the Alexandria database", "space_group": "C2/m", "cell": {"a": 20.064, "b": 4.588, "c": 9.241, "beta": 103.06}, "sites": [["La", "4i", 0.1559, 0, 0.0784], ["La", "4i", 0.1657, 0, 0.5832], ["La", "4i", 0.499, 0, 0.2259], ["Si", "2a", 0, 0, 0], ["Bi", "4i", 0.3334, 0, 0.6656], ["Te", "2c", 0, 0, 0.5], ["Te", "4i", 0.3298, 0, 0.1647]]}}, "values": {"formation_energy_eV_per_atom": -1.53, "energy_above_hull_meV_per_atom": 14, "cohesive_energy_eV_per_atom": 5.1, "band_gap_eV": 0.0, "states_at_fermi_level_per_eV_per_atom": 0.39, "unenhanced_sommerfeld_coefficient_mJ_per_K2_per_mol_of_atoms": 0.92, "density_g_per_cm3": 6.72, "volume_Å3_per_atom": 34.21, "magnetic_order": "none", "formation_energy_with_spin_orbit_eV_per_atom": -1.523, "band_gap_with_spin_orbit_eV": 0.0, "states_at_fermi_level_with_spin_orbit_per_eV_per_atom": 0.39, "dimensions_of_bonding": 3, "is_polar": false, "nearest_neighbours_Å": {"La–Si": 3.05, "La–Bi": 3.24, "La–Te": 3.24}, "neighbours": {"La1": "1 Si at 3.05 Å, 2 Bi at 3.25 Å and 3 Te (2 at 3.26 and 1 at 3.38 Å)", "La2": "3 Bi (2 at 3.24 and 1 at 3.26 Å) and 3 Te (1 at 3.24 and 2 at 3.25 Å)", "La3": "2 Si at 3.10 Å, 1 Bi at 3.27 Å and 3 Te (1 at 3.30 and 2 at 3.40 Å)", "Si": "6 La (2 at 3.05 and 4 at 3.10 Å) [octahedron, angles 85 to 95°]", "Bi": "6 La at 3.24 to 3.27 Å [octahedron, angles 84 to 94°]", "Te1": "6 La (2 at 3.24 and 4 at 3.40 Å) [TeLa₆ octahedron, angles 85 to 95°]", "Te2": "6 La at 3.25 to 3.38 Å [TeLa₆ octahedron, angles 83 to 95°]"}, "lowest_mixture_of_other_formulas": [{"formula": "La4Bi3Te", "space_group": "I4/mmm", "share_of_atoms": 0.444, "formation_energy_eV_per_atom": -1.465, "structure_is_from": "Alexandria"}, {"formula": "La3SiTe2", "space_group": "Fddd", "share_of_atoms": 0.444, "formation_energy_eV_per_atom": -1.576, "structure_is_from": "Alexandria"}, {"formula": "La6SiTe5", "space_group": "C2/m", "share_of_atoms": 0.111, "formation_energy_eV_per_atom": -1.728, "structure_is_from": "Alexandria"}], "energy_above_that_mixture_meV_per_atom": 14}, "notes_on_the_results": {"notes": ["Through its 3 Te, each La shares edges with 3 La, and corners with 9 La (La–Te–La 83 to 180°). That count leaves out Si and Bi.", "No lower state came from starting with parallel spins."], "on_the_method": {"known_error": "On compounds with a large volume per atom in our tests, it missed measured formation enthalpies by 0.06 eV per atom and volumes by 1.7% on average. Its competing phases and elements may have used any of our builds. Put on one zero, their energies agreed within 0.13 meV per atom in nine of ten, but about one magnetic run in fifty ended in another state."}}, "run_times": {"relaxation_and_ground_state": ["The learned potential PET-MAD, first guess at the structure, which DFT may not use (12 atoms): 12 s on 4 vCPUs (AMD EPYC).", "r²SCAN+rVV10 single point (12 atoms, 24 k-points, spin-polarised): 23 s on 4 vCPUs (AMD EPYC).", "r²SCAN+rVV10 single point, 4 runs (12 atoms): from 8 s (96 k-points, light settings) to 18 s (240 k-points) on 16 vCPUs (AMD EPYC), summing to 56 s.", "r²SCAN+rVV10 relaxation (12 atoms, 96 k-points, 4 steps): 18 s on 16 vCPUs (AMD EPYC).", "r²SCAN+rVV10 single point with band energies (12 atoms, 135 k-points, bands at 182 k-points): 22 s on 16 vCPUs (AMD EPYC).", "r²SCAN+rVV10 single point with density of states (12 atoms, 64 k-points, 512-point k-mesh for the density of states): 15 s on 16 vCPUs (AMD EPYC).", "r²SCAN+rVV10+SOC single point with density of states (12 atoms, 64 k-points, 512-point k-mesh for the density of states): 89 s on 16 vCPUs (AMD EPYC).", "Together these used 56 vCPU-minutes."]}}